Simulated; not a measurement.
{"formula": "Y4Ru2Ag", "space_group": "R-3m", "property": "electric field gradients and quadrupole couplings", "method": {"name": "r²SCAN", "program": "dft", "known_error": "In our tests on 74 crystals, 83 quadrupole couplings of various elements lay typically 10% from the measured ones, and within 25% four times in five, though small ones can be far off."}, "notes": ["The gradients are for atoms at rest. Vzz is the tensor's principal value of largest size. A coupling is the size of eQVzz/h, for the isotope's tabulated quadrupole moment Q (Stone, IAEA, INDC(NDS)-0833, 2021). A site's number counts its element's sites in the structure's order."], "caution": "Some of these results are doubtful; see the notes after them.", "structure": {"cell": {"a": 4.891, "c": 23.433}, "sites": [["Y", "6c", 0, 0, 0.1294], ["Y", "6c", 0, 0, 0.3804], ["Ru", "6c", 0, 0, 0.2523], ["Ag", "3a", 0, 0, 0]], "relaxed_in": "r²SCAN", "starting_structure": "a calculated one from the Alexandria database"}, "values": {"sites": {"Y1": {"Vzz_1e21_V_per_m2": -3.4, "asymmetry": 0.0}, "Y2": {"Vzz_1e21_V_per_m2": 2.91, "asymmetry": 0.0}, "Ru": {"Vzz_1e21_V_per_m2": 1.05, "asymmetry": 0.0, "Vzz_axis": "along c (towards a neighbouring Y)", "isotope": "101Ru", "quadrupole_coupling_size_MHz": 11.7, "highest_NQR_line_MHz": 3.51}, "Ag": {"Vzz_1e21_V_per_m2": 1.02, "asymmetry": 0.0}}}, "ground_state": {"method": "r²SCAN", "program": "dft", "energy_above_hull_meV_per_atom": 64, "magnetic_order": "none"}, "notes_on_the_results": {"notes": ["By Löwdin's projections, Ru's d orbitals hold 7.67 electrons, and dxy + dx²−y² − (dxz + dyz)/2 − dz² is 0.00, with z along the axis of Vzz. These counts move charge from anions to cations, so they compare only between sites with like neighbours, and to about 0.03 electron. A positive imbalance makes Vzz more positive, but uneven p orbitals, which aren't counted, often outweigh it.", "At Y1, Y2 and Ag, a coarser mesh of k-points may change the gradient by up to a quarter, or by 0.04 × 10²¹ V/m² where it is small."]}, "run_times": {"this_property": ["r²SCAN single point with electric field gradients (7 atoms, 2,916 k-points): 13 s on 16 vCPUs (AMD EPYC).", "r²SCAN single point with electric field gradients (7 atoms, 1,323 k-points): 12 s on 4 vCPUs (AMD EPYC).", "r²SCAN single point (7 atoms, 500 k-points): 9 s on 4 vCPUs (AMD EPYC).", "Together these used 4.9 vCPU-minutes."]}}